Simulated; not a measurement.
{"formula": "La2Np2O7", "space_group": "Fd-3m", "property": "band gap", "method": {"name": "HSE06, without phonons or spin–orbit coupling", "program": "dft", "known_error": "We have no test on such magnets, and in our tests on four magnetic dioxides of actinides HSE06 missed the measured gap by 0.3 eV on average."}, "notes": ["Spin–orbit coupling, which is left out, splits a partly filled f shell, and may change this gap markedly.", "The remaining notes are on the crystal's structure and ground state.", "A partly filled 5f shell has several states in r²SCAN, and a calculation can end in one that is up to 0.1 eV per atom above the lowest, with another gap and another ranking of the magnetic orders.", "The ground state's moments on neptunium are the spins alone, without the orbital moments that spin–orbit coupling brings. The real moments on neptunium, and their order, may be quite different, or they may vanish.", "r²SCAN puts the filled 5f levels of neptunium too high and the empty ones too low, so the real gap may be much wider than r²SCAN's, as it was by 1.5 to 2 eV in our tests of three dioxides.", "r²SCAN can choose the wrong magnetic order, or give one to a crystal that really has none."], "caution": "Some of these results are doubtful; see the notes after them.", "structure": {"origin_choice": 2, "cell": {"a": 11.182}, "sites": [["La", "16c", 0, 0, 0], ["Np", "16d", 0.5, 0.5, 0.5], ["O", "8a", 0.125, 0.125, 0.125], ["O", "48f", 0.4072, 0.125, 0.125]], "relaxed_in": "r²SCAN", "starting_structure": "a calculated one from the Alexandria database"}, "values": {"band_gap_eV": 2.43, "gap_type": "direct", "valence_top_at": "Γ", "conduction_bottom_at": "Γ", "least_direct_gap_eV": 2.43, "band_gap_with_spin_orbit_eV": null}, "ground_state": {"method": "r²SCAN", "program": "dft", "energy_above_hull_meV_per_atom": 28, "band_gap_eV": 0.89, "band_gap_with_spin_orbit_eV": 0.62, "magnetic_order": "ferromagnetic"}, "notes_on_the_results": {"notes": ["Both edges belong to the majority spin.", "HSE06's state is the lower of two that were found with the d or f orbitals filled differently, by 18 meV per atom.", "HSE06 with spin–orbit coupling isn't set up here for magnets. The change that the coupling makes in r²SCAN would leave a gap of 2.16 eV, but what it does to this partly filled shell there needn't hold in HSE06."]}, "run_times": {"this_property": ["HSE06 single point with band energies, 2 runs (22 atoms, 3×3×3 k-mesh, bands at 3 k-points, spin-polarised): 2.3 to 5.1 min each on 16 vCPUs.", "PBEsol+U single point, 2 runs (22 atoms, 2×2×2 k-mesh, spin-polarised): 22 to 24 s each on 4 vCPUs (Intel Xeon).", "PBEsol+U search for the lowest filling of the orbitals (22 atoms, 2×2×2 k-mesh, spin-polarised, light settings): 48 s on 4 vCPUs (Intel Xeon).", "Together these used 2.1 vCPU-hours."]}}